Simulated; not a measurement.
{"property": "binding energies and charge levels of a defect pair", "host": "germanium", "formula": "Ge", "space_group": "Fd-3m", "defect": "Bi on a site of Ge next to an interstitial H", "symbol": "Bi_Ge–H_i", "method": "The defects' values and the gaps are calculated by DFT, and not measured. The main ones are the hybrid HSE06's, with r²SCAN's beside them where those were obtained. The program is the DFT code, a plane-wave PAW code, at 420 eV, with one mean-value k-point in each supercell. In every functional the cell is held at r²SCAN's lattice, and the host's sites and the distances between them are r²SCAN's. At each charge r²SCAN relaxed many starts in the small cell (sites, bonds made or broken, spins and random moves), and the best of those in the main cell. HSE06 then relaxed the best few at the charges that might be stable, with further starts where a carrier might settle on one atom. In the main cell the lowest states' energies add r²SCAN's change from that k-point to a 2×2×2 mesh. Charged cells have Kumagai and Oba's correction (Phys. Rev. B 89, 195205), by our own code, with the static permittivity. Band edges are the perfect crystal's in the same functional, a hybrid's from a coarse mesh plus r²SCAN's change to a fine one, and they aren't shifted to the measured gap. As a check of the size, r²SCAN's lowest structures were relaxed again in the large cell. There is no spin–orbit coupling, dispersion term or vibrational energy. Each run's spin is collinear and fixed. Open shells with no net spin were tried only on dangling bonds in a covalent crystal, or where some moments had turned over by themselves. Holes on separate anions were mostly tried only with parallel spins, so their net spin is undecided.", "known_error": "Against 60 measured levels of pairs, most of them in Si and none a deep one in an oxide, this method's HSE06 missed by 0.09 eV on average and by at most 0.42, so close levels or spins may be in the wrong order, and 14 of the 60 came out metastable or at or beyond a band's edge. Against 18 measured binding energies HSE06 missed by 0.21 eV on average and by at most 0.74, nearly always binding too strongly. Other functionals' values weren't checked against measurements. Levels in wide-gap oxides and nitrides are probably less sure, since they move with the share of exact exchange. The large cell moved about 95% of r²SCAN's levels and bindings by 0.09 eV or less, though it tends to move a layered host's further. Searching 61 defects again, with three times the random moves, found a lower state in HSE06 for 5 of them, by 0.2 to 0.5 eV, and at 7 of 183 stable charges.", "definitions": "The two parts are nearest neighbours of their kinds of site, and an interstitial lies beside its partner or on an atom beside it. A binding energy is the separate parts' energy less the pair's, so it's positive where they attract. At a fixed charge the parts share it in the cheapest way that their counted states allow, which may leave a hole (h⁺) or an electron (e⁻) to the crystal. At a given Fermi level each has its own stable charge, and electrons come and go at that level. A neutral defect is the lowest of its neutral state and its charged ones with their carriers given to the crystal, at the band's edge or self-trapped. Each charge has the lowest sites, shape and spin that were found for it, so a level may join states on unlike sites. Levels are thermodynamic. Stable charges, structures and unlabelled values are HSE06's. A level at or just beyond an edge is of a localised state, and may lie inside the real gap, above all where HSE06's is too narrow. Another functional's values are for the same charges, from its own valence band, and may lie outside its own gap. They're left out where no such state was obtained in it, or its lowest isn't counted. A state isn't counted if a carrier has over 30% of its weight spread on the far half of the atoms, so shallow, hydrogen-like levels are missing, and such a donor or acceptor shows as charged across the gap. Nor is one in which the host breaks down at an extreme charge, by joining its anions with more holes than the parts bring or by further atoms leaving their sites, though most that have a milder charge's shape do count, as do most pairs with v_O at +2. Such states weren't searched in full. A state's energy is its cell's less the perfect cell's, with its electrons exchanged at the valence band's top and no reservoir for its atoms. Its nearest atoms are in Å from its middle. An atom's moment is the spin in its share of the cell, which can be a neighbour's dangling bond's. A small v is a vacancy.", "notes_with_values_in_HSE06_unless_they_name_another_method": [], "band_gap_eV": {"HSE06": 0.75, "r2SCAN": 0.35}, "binding_energies": {"at_fixed_charge": [{"reaction": "Bi_Ge(+1) + H_i(-1) → Bi_Ge–H_i(0)", "binding_eV": {"HSE06": 1.1, "r2SCAN": 1.06, "r2SCAN_in_the_large_cell": 1.07}}], "by_fermi_level_in_HSE06": [{"fermi_level": "the valence band's top", "reaction": "Bi_Ge(+1) + H_i(+1) + 2 e⁻ → Bi_Ge–H_i(0)", "binding_eV": {"HSE06": 0.2}}, {"fermi_level": "mid-gap", "reaction": "Bi_Ge(+1) + H_i(+1) + 2 e⁻ → Bi_Ge–H_i(0)", "binding_eV": {"HSE06": 0.95}}, {"fermi_level": "the conduction band's bottom", "reaction": "Bi_Ge(+1) + H_i(-1) → Bi_Ge–H_i(0)", "binding_eV": {"HSE06": 1.1}}], "between_neutral_defects_in_HSE06": {"binding_eV": {"HSE06": 1.62}, "with_their_carriers_in_the_crystal": ["Bi_Ge(+1)"]}}, "stable_charges_in_HSE06": [0], "charge_transition_levels": [], "parts_alone": {"Bi_Ge": {"stable_charges_in_HSE06": [1], "charge_transition_levels": []}, "H_i": {"stable_charges_in_HSE06": [1, -1], "charge_transition_levels": [{"transition": "(+1/-1)", "above_valence_band_eV": {"HSE06": 0.45, "r2SCAN": 0.28, "r2SCAN_in_the_large_cell": 0.29}, "below_conduction_band_in_HSE06_eV": 0.3}], "levels_of_metastable_charges_between": [{"transition": "(+1/0)", "above_valence_band_eV": {"HSE06": 0.67}, "below_conduction_band_in_HSE06_eV": 0.08}, {"transition": "(0/-1)", "above_valence_band_eV": {"HSE06": 0.23}, "below_conduction_band_in_HSE06_eV": 0.52}]}}, "states": [{"method": "HSE06, with r²SCAN's change to the finer mesh in its energy", "charge": 2, "stable_for_fermi_levels_eV": null, "net_spin_μB": 0, "structure": "One Bi lies on a 4-fold site of Ge, with 4 Ge at 2.67 to 2.70 Å and 1 H at 3.22 Å. One H lies between the sites, with 2 Ge at 1.65 to 1.67 Å. Those two atoms are 3.22 Å apart. Of the host's other atoms, these have drawn apart: Ge–Ge from 2.46 to 3.31 Å.", "energy_eV": {"HSE06": -8118.005}, "of_which_Kumagai_Oba_correction_eV": 0.37}, {"method": "HSE06, with r²SCAN's change to the finer mesh in its energy", "charge": 0, "stable_for_fermi_levels_eV": [0.0, 0.75], "net_spin_μB": 0, "structure": "One H lies between the sites, with 1 Ge at 1.59 Å. One Bi lies on a 4-fold site of Ge, with 4 Ge at 2.69 to 3.05 Å. Those two atoms are 4.64 Å apart.", "energy_eV": {"HSE06": -8118.529}, "of_which_Kumagai_Oba_correction_eV": 0, "nearest_atoms": ["H -1.34 -1.34 1.34", "Bi 1.34 1.34 -1.34", "Ge -0.42 -0.42 0.42", "Ge -2.81 -2.81 -0.11", "Ge -2.81 0.11 2.81", "Ge 0.11 -2.81 2.81", "Ge 3.01 3.01 -0.04", "Ge 0.04 3.01 -3.01", "Ge 3.01 0.04 -3.01", "Ge -4.17 -1.33 1.33", "Ge -1.33 -4.17 1.33", "Ge -1.33 -1.33 4.17", "Ge -1.41 -1.41 -1.57", "Ge -1.41 1.57 1.41", "Ge 1.57 -1.41 1.41"]}], "search": {"charges_tried": [-2, -1, 0, 1, 2, 3, 4], "r2SCAN_relaxations_in_the_small_cell": 365, "r2SCAN_relaxations_in_the_main_cell": 22, "HSE06_relaxations": 3}, "host_crystal": {"lattice": "relaxed in r²SCAN", "primitive_cell_Å": ["0.0000 2.8377 -2.8377", "-2.8373 -2.8377 0.0000", "0.0000 2.8377 2.8377"], "atoms_Å": ["Ge -2.1280 0.7094 -2.1283", "Ge -0.7093 2.1283 2.1283"], "static_permittivity_in_r2SCAN_xx_yy_zz": [17.6, 17.6, 17.6], "supercells": {"small": {"atoms": 64, "nearest_image_Å": 11.3}, "main": {"atoms": 216, "nearest_image_Å": 17.0, "matrix": [[3, 6, 3], [3, 0, 3], [3, 0, -3]], "k_point": [0.23, -0.23, -0.25]}, "large": {"atoms": 440, "nearest_image_Å": 23.7}}}, "run_times": ["search of many r²SCAN relaxations, four at a time, in the small cell, 11 runs (64 to 65 atoms): 806 to 2,459 s each on 16 vCPUs (AMD EPYC, Intel Xeon).", "r²SCAN relaxation, in the main cell: 79 s on 32 vCPUs (AMD EPYC).", "r²SCAN relaxation, in the main cell, 22 runs: 6 to 15 s each on one H100.", "HSE06 band edges, in the primitive cell (2 atoms): 10 s on 32 vCPUs (AMD EPYC).", "r²SCAN band edges, in the primitive cell, 2 runs (2 atoms): 6 to 20 s each on 32 vCPUs (AMD EPYC).", "HSE06 relaxation, in the main cell, 4 runs: 16 to 21 s each on one H100.", "r²SCAN single point, in the main cell on 2×2×2 k-points: 239 s on 32 vCPUs (AMD EPYC).", "r²SCAN single point, in the main cell on 2×2×2 k-points, 7 runs: 11 to 21 s each on one H100.", "r²SCAN single point, in the main cell, 2 runs: 5 s each on one H100.", "r²SCAN relaxation, in the large cell, 3 runs: 14 to 19 s each on one H100."]}